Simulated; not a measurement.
{"formula": "DyFeTeO6", "space_group": "P-31c", "property": "relaxed structure and formation energy", "method": {"name": "r²SCAN+U (U = 2.5 eV on Fe)", "program": "our DFT code", "known_error": "On oxides and halides with a U in our tests, it missed measured formation enthalpies by 0.03 eV per atom and volumes by 1% on average. Its competing phases and elements may have used any of our builds. Put on one zero, their energies agreed within 0.13 meV per atom in nine of ten, but about one magnetic run in fifty ended in another state."}, "notes": ["A learned potential took the relaxation's first steps, and DFT finished it. No distortion of lower symmetry was looked for, except any that an order of spins or orbitals brings, so the crystal may be unstable against one.", "The values with spin–orbit coupling rest on a further run, with no atom moved and the spins started along c. All the others leave it out.", "The hull is built from a list of measured and predicted phases of these elements, in the same method. Most of those were relaxed by a learned potential and then loosely by DFT, which in a few left the potential's cell as it was.", "The energies of the metals with a U, and of O₂, F₂ and Cl₂, each have a shift that is fitted to measured formation enthalpies.", "Our list of phases has no other structure of this formula, so none was compared.", "Dy is calculated as trivalent, with its 4f electrons held in the core, so their moment and levels are left out. Its PAW file is pslibrary's, regenerated with an added f projector that was set by agreement with VASP.", "Holding 4f in the core leaves false steps in formation energy from one lanthanide to the next. In our tests against measurement, and relative to La₂O₃, the sesquioxides in plain r²SCAN are bound too weakly by 0.4 eV for each Pr, 0.25 for Nd and 0.1 for Sm, and too strongly by up to 0.1 for Tb to Er and 0.2 for Tm. Gd's and Lu's, with 4f in the valence, are 0.15 and 0.2 too weak on that scale. The steps are smaller in alloys. The energy above the hull mostly cancels these steps. A frozen 4f shell overstates the lanthanides' contraction. In our r²SCAN tests against measured cells, insulators' volumes were typically 2% too large with Pr or Nd and 1 to 2% too small with Dy to Tm, against 0.5% too large with Y, La or Lu.", "Its gap is called direct or indirect in the zone of the magnetic cell, which is twice as large as the crystal's primitive cell and folds its bands.", "In our tests on oxides, the gap in r²SCAN with a U missed measured ones by 0.5 eV on average, and was about as often too wide as too narrow.", "Its values with spin–orbit coupling are our DFT code's without it, plus the changes that VASP finds in r²SCAN+U, since our DFT code can't add it with our PAW files that hold 4f electrons in the core.", "r²SCAN+U can choose the wrong magnetic order, or give one to a crystal that really has none."], "values": {"formation_energy_eV_per_atom": -2.208, "energy_above_hull_meV_per_atom": 2, "band_gap_eV": 2.81, "gap_is_direct": false, "least_direct_gap_eV": 2.85, "density_g_per_cm3": 6.56, "volume_Å3_per_atom": 12.43, "magnetic_order_without_4f_moments": "antiferromagnetic", "kind_of_order_is_decided_in_this_method": true, "net_moment_without_4f_moments_μB_per_formula_unit": 0.0, "formation_energy_with_spin_orbit_eV_per_atom": -2.198, "band_gap_with_spin_orbit_eV": 2.81, "dimensions_of_bonding": 3, "is_polar": false, "nearest_neighbours_Å": {"Te–O": 1.92, "Fe–O": 2.02, "Dy–O": 2.3}, "neighbours": {"Dy": "6 O at 2.30 Å [DyO₆ octahedron]", "Fe": "6 O at 2.02 Å [FeO₆ octahedron, angles 80 to 94°]", "Te": "6 O at 1.92 Å [TeO₆ octahedron, angles 85 to 92°]", "O": "1 Te at 1.92 Å, 1 Fe at 2.02 Å (Te–O–Fe 98°) and 1 Dy at 2.30 Å"}, "shortest_distances_of_other_pairs_Å": {"Dy–Fe": 3.84}, "lowest_mixture_of_other_formulas": [{"formula": "Dy2TeO6", "space_group": "P2_12_12_1", "share_of_atoms": 0.5, "formation_energy_eV_per_atom": -2.914, "structure_is_from": "the Materials Project"}, {"formula": "Fe2TeO6", "space_group": "P4_2/mnm", "share_of_atoms": 0.5, "formation_energy_eV_per_atom": -1.507, "structure_is_from": "the Materials Project"}], "energy_above_that_mixture_meV_per_atom": 2}, "structure": {"cell": {"a": 5.163, "c": 9.695}, "sites": [["Dy", "2b", 0, 0, 0], ["Fe", "2c", "1/3", "2/3", 0.25], ["Te", "2d", "2/3", "1/3", 0.25], ["O", "12i", 0.0147, 0.3677, 0.6391]], "relaxed_in": "r²SCAN+U (U = 2.5 eV on Fe)", "before_relaxation": {"source": "a guess, made by putting other elements into another crystal's structure, and relaxing or resizing it with learned potentials", "space_group": "P-31c", "cell": {"a": 5.083, "c": 9.761}, "sites": [["Dy", "2b", 0, 0, 0], ["Fe", "2c", "1/3", "2/3", 0.25], ["Te", "2d", "2/3", "1/3", 0.25], ["O", "12i", 0.0023, 0.3639, 0.6401]]}}, "notes_on_the_results": {"notes": ["Through its 6 O, Dy shares corners with 6 Fe and 6 Te. Through its 6 O, Fe shares edges with 3 Te, and corners with 6 Dy. Through its 6 O, Te shares edges with 3 Fe, and corners with 6 Dy.", "The formation energy is relative to hcp Dy (taken without spin, though weak 5d moments would lower that metal by about 20 meV per atom in r²SCAN with 4f frozen), Fe's fitted energy, trigonal Te and O₂'s fitted energy.", "The relaxed crystal is itself among the listed phases, one built by analogy with a form of LaFeTeO₆.", "Occupations of the d shells' natural orbitals, out of 1 for each spin, with U = 2.5 eV on Fe: Fe, majority 1.00 × 3, 0.99 × 2 and minority 0.26 × 2, 0.08 × 2, 0.07.", "In VASP's r²SCAN+U, the gap with spin–orbit coupling is 2.88 eV, against 2.88 eV without it."]}, "run_times": {"relaxation_and_ground_state": ["The learned potential PET-OMat, first guess at the structure, which DFT may not use (18 atoms): 7 s on 4 vCPUs (AMD EPYC).", "Our DFT code, r²SCAN+U single point, 7 runs (18 atoms): from 6 s (48 k-points, light settings) to 22 s (48 k-points, spin-polarised) on 4 vCPUs (Intel Xeon), summing to 86 s.", "Our DFT code, r²SCAN+U single point, 7 runs (spin-polarised): from 12 s (18 atoms, 196 k-points) to 93 s (36 atoms, 128 k-points) on 16 vCPUs (Intel Xeon), summing to 3.4 min.", "Our DFT code, r²SCAN+U relaxation, 2 runs (18 atoms, 48 k-points, spin-polarised): 14 s (6 steps) and 18 s (5 steps) on 16 vCPUs (Intel Xeon).", "Our DFT code, r²SCAN+U search for the lowest filling of the orbitals (18 atoms, 12 k-points, spin-polarised, light settings): 4.0 min on 4 vCPUs (Intel Xeon).", "Our DFT code, r²SCAN+U single point with band energies, 3 runs (36 atoms, 128 k-points, spin-polarised): from 41 s (bands at 34 k-points) to 4.0 min (bands at 59 k-points) on 16 vCPUs, summing to 6.4 min."]}}